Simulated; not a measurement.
{"formula": "MgMnAs", "space_group": "P4/nmm", "property": "plasma frequency and Fermi velocity", "method": {"name": "r²SCAN", "program": "The DFT code and BoltzTraP2 26.3.1", "known_error": "In our tests on 28 metals, its plasma frequencies missed the measured ones by 13% in the median and were mostly too high, most of all in the magnets Fe and FeSn, at 1.7 and 2.6 times the measured."}, "notes": ["BoltzTraP2 interpolated the bands from 794 irreducible k-points. The sums over the Fermi surface are at 300 K, without spin–orbit coupling, averaged over magnetic domains. The plasma frequency is Drude's, unscreened. All electrons are taken to have one mean free path λ, which isn't calculated. Correlations that make electrons heavier are left out.", "These are the figures of the magnetic order that is given, and can change much with that order.", "The remaining notes are on the crystal's structure and ground state.", "r²SCAN can give a metal moments that are too large, or that the real one lacks, and can choose the wrong order.", "r²SCAN's large moments on Mn made several metals' volumes over 5% too large in our tests."], "caution": "The crystal's structure or ground state is in some doubt; see the notes after the results.", "values": {"plasma_frequency_eV": 1.55, "rms_fermi_velocity_1e5_m_per_s": 1.81, "resistivity_times_mean_free_path_1e-16_ohm_m2": 42.9, "lowest_plasma_frequency_eV": 1.53, "highest_plasma_frequency_eV": 1.57, "resistivity_times_mean_free_path_along_best_axis_1e-16_ohm_m2": 40.8, "resistivity_times_mean_free_path_along_worst_axis_1e-16_ohm_m2": 44.1}, "structure": {"origin_choice": 2, "cell": {"a": 3.988, "c": 6.525}, "sites": [["Mg", "2c", 0.25, 0.25, 0.3318], ["Mn", "2a", 0.75, 0.25, 0], ["As", "2c", 0.25, 0.25, 0.7429]], "relaxed_in": "r²SCAN", "starting_structure": "a calculated one from the Alexandria database"}, "ground_state": {"method": "r²SCAN", "program": "dft", "energy_above_hull_meV_per_atom": 72, "magnetic_order": "antiferromagnetic"}, "notes_on_the_results": {"notes": ["The plasma frequency is 1.57 eV in the ab plane and 1.53 along c, with a root mean square of 1.55. On their own k-mesh, these sums have 0.49 states per eV and atom at the Fermi level.", "The resistivity times λ is 44.1 × 10⁻¹⁶ Ω m² in the ab plane and 40.8 along c, with a harmonic mean of 42.9.", "The remaining notes are on the crystal's structure and ground state.", "In its magnetic order, a distortion strains the crystal by up to 2.6% and shifts atoms by up to 0.07 Å, which is averaged out in the structure that is given."]}, "run_times": {"this_property": ["r²SCAN single point with band energies, 5 runs (12 atoms, 432 k-points, spin-polarised): from 25 s (bands at 110 k-points) to 57 s (bands at 794 k-points) on 16 vCPUs (AMD EPYC), summing to 3.2 min.", "BoltzTraP2, band interpolation and Boltzmann transport, 3 runs (12 atoms, 8 bands): from 3 s (110 irreducible k-points) to 5 s (794 irreducible k-points) on 4 vCPUs (AMD EPYC), summing to 12 s.", "Together these used 52 vCPU-minutes."]}}